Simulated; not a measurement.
{"formula": "Sr3Ga2Sb4", "space_group": "C2/c", "property": "Mössbauer parameters", "of": {"nucleus": "121Sb"}, "method": {"name": "r²SCAN+rVV10", "program": "dft", "known_error": "In our tests its isomer shifts missed 16 measured ones by 0.5 mm/s on average, and its quadrupole couplings missed 83 measured ones of various elements, three of them Sb's, by 10% in the median."}, "notes": ["The parameters are for atoms at rest. Velocities are for the γ ray of 37.13 keV. The coupling is eQVzz, for the ground level's tabulated quadrupole moment Q of −543 mb (Stone, IAEA, INDC(NDS)-0833, 2021). A site's number counts its element's sites in the structure's order.", "The isomer shift is against InSb, from the density at the nucleus by a straight line that is fitted to the measured shifts of 16 sites. In our tests that line put InSb itself at +0.47 mm/s, and not at zero. How well it ranks similar crystals hasn't been tested.", "Spin–orbit coupling is left out, which can move the gradients at and beside Sb. In our tests it moved some heavy elements' by next to nothing, and Bi's in Bi₂Se₃ by over half.", "Where the asymmetry is near 1, the signs and Vzz's axis say little."], "caution": "The crystal's structure or ground state is in some doubt; see the notes after the results.", "values": {"sites": {"Sb1": {"isomer_shift_mm_per_s": 0.85, "quadrupole_coupling_mm_per_s": 8.16, "Vzz_1e21_V_per_m2": -18.6, "asymmetry": 0.23, "Vzz_axis": "at 83° to its shortest bond (to Ga)"}, "Sb2": {"isomer_shift_mm_per_s": 0.83, "quadrupole_coupling_mm_per_s": 9.39, "Vzz_1e21_V_per_m2": -21.4, "asymmetry": 0.96, "Vzz_axis": "at 88° to its shortest bond (to Ga)"}}, "mean_isomer_shift_mm_per_s": 0.84}, "structure": {"cell": {"a": 14.378, "b": 11.261, "c": 7.182, "beta": 91.87}, "sites": [["Sr", "4e", 0, 0.103, 0.25], ["Sr", "8f", 0.1221, 0.3758, 0.9815], ["Ga", "8f", 0.204, 0.1182, 0.5832], ["Sb", "8f", 0.1161, 0.3259, 0.4834], ["Sb", "8f", 0.1536, 0.0887, 0.9312]], "relaxed_in": "r²SCAN+rVV10", "starting_structure": "a calculated one from the Alexandria database"}, "ground_state": {"method": "r²SCAN+rVV10", "program": "dft", "energy_above_hull_meV_per_atom": 37, "magnetic_order": "none"}, "notes_on_the_results": {"notes": ["By Löwdin's projections, Sb1's valence shell holds 1.48 s and 3.79 p electrons, of which the p orbital along the axis of Vzz holds 1.44 electrons, and the two across it 1.18 each on average; Sb2's valence shell holds 1.44 s and 3.74 p electrons, of which the p orbital along the axis of Vzz holds 1.44 electrons, and the two across it 1.15 each on average. These counts move charge from anions to cations, so they compare only between sites with like neighbours, and to about 0.03 electron. In our tests such counts followed large changes of a gradient, but not always those of about 10%. In a few test crystals an s electron was worth about −19 mm/s of shift, and a p electron +1.", "The remaining notes are on the crystal's structure and ground state.", "In r²SCAN+rVV10, a gap as narrow as this crystal's is often half the real one, or less."]}, "run_times": {"this_property": ["r²SCAN+rVV10 single point with electric field gradients (18 atoms, 64 k-points): 16 s on 16 vCPUs (AMD EPYC).", "r²SCAN+rVV10 single point (18 atoms, 64 k-points): 23 s on 16 vCPUs (AMD EPYC).", "Together these used 10 vCPU-minutes."]}}